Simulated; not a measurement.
{"formula": "CeRhSi3", "space_group": "I4mm", "property": "magnetic moments under pressure", "method": {"name": "r²SCAN, from cells of slightly less and more volume with the shape and atoms relaxed, at 0 K", "program": "dft", "known_error": "In our tests of r²SCAN on three strongly magnetic metals, the net moment's fall with pressure was within 12% of the measured one in two of them, but three times too small in YFe₂, and in 29 crystals whose d ln m/d ln V was 1 or more, another meta-GGA found no magnetic order in half, and typically differed by a factor of two in the rest."}, "notes": ["The remaining notes are on the crystal's structure and ground state.", "r²SCAN leaves the 4f electron of trivalent Ce at the Fermi level, which can make an insulator a metal. A partly filled 4f shell has several states in r²SCAN, and a calculation can end in one that is up to 0.1 eV per atom above the lowest.", "r²SCAN can give a metal moments that are too large, or that the real one lacks, and can choose the wrong order."], "values": {"log_moment_slope_with_log_volume": null, "hydrostatic_bulk_modulus_GPa": null}, "structure": {"cell": {"a": 4.223, "c": 9.807}, "sites": [["Ce", "2a", 0, 0, 0], ["Rh", "2a", 0, 0, 0.3429], ["Si", "2a", 0, 0, 0.5841], ["Si", "4b", 0, 0.5, 0.2346]], "relaxed_in": "r²SCAN", "starting_structure": "a calculated one from the Materials Project"}, "ground_state": {"method": "r²SCAN", "program": "dft", "energy_above_hull_meV_per_atom": 0, "magnetic_order": "antiferromagnetic"}, "notes_on_the_results": {"notes": ["Under pressure the energy jumps in a strained cell, as it does where the electrons end in another state, so the numbers that follow may be far off, and don't count as results. With 2% less and more volume (steps of 0.02 in ln V), and the shape and atoms relaxed, in the same magnetic order, the pressure changes by +2.29 and −2.52 GPa, which is a bulk modulus of 120 GPa. Each 1% of volume changes a by 0.35% and c by 0.29%. The integral of the spin density's size, which is 0.20 μB per atom, changes by −4.16% when squeezed and by +1.33% when stretched. Those make no single slope, as where the spin state changes. The squeezed side alone gives a d ln m/d ln V of 2.08 and the stretched side 0.66, and neither counts as a result."]}, "run_times": {"this_property": ["r²SCAN relaxation in a fixed cell, 9 runs (10 atoms, 540 k-points, spin-polarised): from 4.7 min to 13 min (both of those: 5 steps) on 16 vCPUs, summing to 77 min."]}}